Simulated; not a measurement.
{"formula": "AgSc6S4", "space_group": "Cmcm", "property": "electric field gradients and quadrupole couplings", "method": {"name": "r²SCAN", "program": "dft", "known_error": "In our tests on 74 crystals, 83 quadrupole couplings of various elements lay typically 10% from the measured ones, and within 25% four times in five, though small ones can be far off."}, "notes": ["The gradients are for atoms at rest. Vzz is the tensor's principal value of largest size. A coupling is the size of eQVzz/h, for the isotope's tabulated quadrupole moment Q (Stone, IAEA, INDC(NDS)-0833, 2021). A site's number counts its element's sites in the structure's order."], "caution": "Some of these results are doubtful; see the notes after them.", "values": {"sites": {"Ag": {"Vzz_1e21_V_per_m2": -7.39, "asymmetry": 0.28}, "Sc1": {"Vzz_1e21_V_per_m2": -1.18, "asymmetry": 0.03, "Vzz_axis": "towards a neighbouring S", "isotope": "45Sc", "quadrupole_coupling_size_MHz": 6.3, "highest_NQR_line_MHz": 1.35}, "Sc2": {"Vzz_1e21_V_per_m2": -0.37, "asymmetry": 0.75, "Vzz_axis": "along c", "isotope": "45Sc", "quadrupole_coupling_size_MHz": 1.97, "highest_NQR_line_MHz": 0.397}, "Sc3": {"Vzz_1e21_V_per_m2": 0.22, "asymmetry": 0.47, "Vzz_axis": "at 79° to its shortest bond (to S)", "isotope": "45Sc", "quadrupole_coupling_size_MHz": 1.18, "highest_NQR_line_MHz": 0.246}, "Sc4": {"Vzz_1e21_V_per_m2": -1.23, "asymmetry": 0.28, "Vzz_axis": "at 46° to its shortest bond (to S)", "isotope": "45Sc", "quadrupole_coupling_size_MHz": 6.55, "highest_NQR_line_MHz": 1.39}, "S1": {"Vzz_1e21_V_per_m2": -0.47, "asymmetry": 0.81, "isotope": "33S", "quadrupole_coupling_size_MHz": 0.795, "highest_NQR_line_MHz": 0.438}, "S2": {"Vzz_1e21_V_per_m2": -0.38, "asymmetry": 0.01, "isotope": "33S", "quadrupole_coupling_size_MHz": 0.636, "highest_NQR_line_MHz": 0.318}}}, "structure": {"cell": {"a": 3.666, "b": 12.104, "c": 18.889}, "sites": [["Ag", "4c", 0, 0.1641, 0.25], ["Sc", "4a", 0, 0, 0], ["Sc", "4c", 0, 0.8428, 0.25], ["Sc", "8f", 0, 0.274, 0.0864], ["Sc", "8f", 0, 0.454, 0.6621], ["S", "8f", 0, 0.0891, 0.6228], ["S", "8f", 0, 0.3608, 0.5401]], "relaxed_in": "r²SCAN", "starting_structure": "a guess, made by putting other elements into another crystal's structure, and relaxing or resizing it with learned potentials"}, "ground_state": {"method": "r²SCAN", "program": "dft", "energy_above_hull_meV_per_atom": 0, "magnetic_order": "none"}, "notes_on_the_results": {"notes": ["At Sc2, a coarser mesh of k-points changes the gradient by 7%.", "At Sc3, a coarser mesh of k-points changes the gradient by 15%.", "At Ag, S1 and S2, a coarser mesh of k-points may change the gradient by up to a quarter, or by 0.04 × 10²¹ V/m² where it is small.", "Where the asymmetry is near 1, Vzz's sign and axis say little."]}, "run_times": {"this_property": ["r²SCAN single point with electric field gradients, 2 runs (22 atoms): 18 s (216 k-points) and 37 s (540 k-points) on 16 vCPUs (AMD EPYC)."]}}